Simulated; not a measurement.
{"formula": "TiAgAu", "space_group": "P4/nmm", "property": "orbital make-up of the electronic states", "method": {"name": "r²SCAN, with Löwdin's projections of the states", "program": "our DFT code", "known_error": "In our tests on 61 crystals, our DFT code and VASP agreed within 0.05 eV on a centre and 1 point on a share nine times in ten, but another choice of orbitals often changes a share by 10 to 60% of itself, and typically moves a centre by 0.1 eV, or by 0.3 for an early metal's d and 0.7 for a metal's p."}, "notes": ["Our DFT code projects the states on free atoms' orbitals, made orthogonal by Löwdin's method, and our own script averages over energy, so counts and shares are approximate.", "A shell's centre is the mean energy of the middle 80% of its filled states, over all its element's atoms, and its marks are the means around their 10% and 90% points. Its count includes its share of the bonds, so a formally empty shell has one too.", "Energies are from the Fermi level, and states are counted down to −12 eV, or −17 for Ti 3d. A shell may have gaps between its marks, so its centre is a mean and needn't be a level. Weight in a distant band can pull a mark far out, and the centre too.", "Densities of states are of both spins, and are converged to about 5%, except beside narrow peaks and in dips. Those at the Fermi level are averaged over about 0.1 eV, so beside a steep edge they take in its tail.", "The rest of the states lies in shells that aren't named, such as most elements' outer s, or in no orbital, as between the atoms. Most metals' empty p shells aren't projected on, so their neighbours' counts and shares take in part of that weight.", "These states are calculated without spin–orbit coupling, which would split Au 5d."], "values": {"filled_shells": {"Ti 3d": {"electrons_per_atom": 2.9, "centre_eV": -1.68, "lower_mark_eV": -5.2, "upper_mark_eV": -0.4}, "Ag 4d": {"electrons_per_atom": 9.9, "centre_eV": -4.83, "lower_mark_eV": -6.4, "upper_mark_eV": -3.5}, "Au 5d": {"electrons_per_atom": 9.6, "centre_eV": -5.24, "lower_mark_eV": -6.4, "upper_mark_eV": -3.7}}, "states_at_the_fermi_level_per_eV_per_atom": 0.45, "mean_states_per_eV_per_atom_in_ranges_from_the_fermi_level": {"−1.5 to 0 eV": 0.65, "−0.3 to 0 eV": 0.41, "0 to 0.3 eV": 0.49, "0 to 1.5 eV": 0.8}, "shares_at_the_fermi_level_percent": {"Ti 3d": 54, "Au 5d": 4, "Ag 4d": 3, "the rest": 39}, "states_at_the_fermi_level_per_eV_per_atom_of_its_element": {"Ti 3d": 0.74, "Ag 4d": 0.04, "Au 5d": 0.057}}, "structure": {"origin_choice": 2, "cell": {"a": 3.304, "c": 9.347}, "sites": [["Ti", "2c", 0.25, 0.25, 0.0873], ["Ag", "2c", 0.25, 0.25, 0.4171], ["Au", "2c", 0.25, 0.25, 0.761]], "relaxed_in": "r²SCAN", "starting_structure": "a calculated one from the Alexandria database"}, "ground_state": {"method": "r²SCAN", "program": "our DFT code", "energy_above_hull_meV_per_atom": 50, "magnetic_order": "none"}, "notes_on_the_results": {"notes": ["Within 1.5 eV of the Fermi level the density of states, per eV and atom and averaged over about 0.1 eV, is highest (1.67) at −1.00 eV. It stays above half of that from −1.13 to −0.83 eV. Within 1.5 eV of the Fermi level it is lowest (0.33) at −1.45 eV."]}, "run_times": {"this_property": ["Our DFT code, r²SCAN single point with density of states (6 atoms, 484 k-points, 2,800-point k-mesh for the density of states): 41 s on 4 vCPUs (AMD EPYC)."]}}